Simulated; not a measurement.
{"formula": "Pd2In3", "space_group": "P-3m1", "property": "relaxed structure and ground state", "method": {"name": "r²SCAN", "program": "ABINIT 10.8.3", "in_general": "The crystal is relaxed with density functional theory in ABINIT, a plane-wave PAW code, using r²SCAN, a meta-GGA functional, with spin. DFT starts from a learned potential's guess (PET-MAD or PET-OMat) where that lies near the starting structure, and from the starting structure too where the guess goes far. A few collinear magnetic orders are tried wherever a moment survives, and the relaxation keeps the starting symmetry unless such an order lowers it. All this is at 0 K, for perfectly ordered crystals, without zero-point energy, spin–orbit coupling, a Hubbard U or long-range dispersion forces. ABINIT's PAW files are the JTH set, which was made with PBE."}, "structure": {"cell": {"a": 4.555, "c": 5.581}, "sites": [["Pd", "2d", "1/3", "2/3", 0.15], ["In", "1a", 0, 0, 0], ["In", "2d", "1/3", "2/3", 0.6438]], "relaxed_in": "r²SCAN", "starting_structure": "a calculated one from the Materials Project", "before_relaxation": {"space_group": "P-3m1", "cell": {"a": 4.561, "c": 5.564}, "sites": [["Pd", "2d", "1/3", "2/3", 0.15], ["In", "1a", 0, 0, 0], ["In", "2d", "1/3", "2/3", 0.6449]]}}, "values": {"volume_Å3_per_atom": 20.05, "density_g_per_cm3": 9.23, "formation_energy_eV_per_atom": -0.549, "band_gap_eV": 0.0, "magnetic_order": "none"}, "notes_on_the_results": {"notes": ["Relaxed Pd₂In₃: space group P-3m1, 5 atoms in the primitive cell, 20.05 Å³ per atom, 9.23 g/cm³", "Neighbours: Pd has 8 In (4 at 2.76, 1 at 2.82 and 3 at 2.87 Å) and 3 Pd at 3.12 Å. In1 has 6 Pd at 2.76 Å and 6 In at 3.30 Å. In2 has 5 Pd (1 at 2.76, 1 at 2.82 and 3 at 2.87 Å) and 6 In (3 at 3.08 and 3 at 3.30 Å).", "Formation energy: −0.549 eV per atom, from fcc Pd (space group Fm-3m, ferromagnetic in r²SCAN, unlike the real metal; the moments lower it by about 10 meV per atom) and fcc In (space group Fm-3m).", "Magnetism: no moments. No lower state came from starting with parallel spins.", "Band gap (r²SCAN): none, so it is a metal. The density of states at the Fermi level, averaged over about 0.1 eV, is 0.27 per eV per atom."]}, "run_times": {"this_calculation": ["ABINIT, r²SCAN single point, 4 runs (5 atoms): from 85 s (288 k-points, light settings) to 2.6 min (288 k-points, spin-polarised, light settings) on 16 vCPUs, summing to 7.8 min.", "The learned potential PET-OMat, finite-difference Hessian to precondition DFT's relaxation, 2 runs (5 atoms): 9 to 10 s each on 4 vCPUs (AMD EPYC).", "ABINIT, r²SCAN relaxation, 2 runs (5 atoms, 2 steps): 2.5 min (243 k-points) and 3.4 min (525 k-points) on 16 vCPUs.", "ABINIT, r²SCAN single point with band energies (5 atoms, 525 k-points, bands at 131 k-points): 3.0 min on 16 vCPUs (AMD EPYC).", "Together these used 4.5 vCPU-hours."]}}